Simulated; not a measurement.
{"formula": "Sc3Zr", "space_group": "Pmm2", "property": "electric field gradients and quadrupole couplings", "method": {"name": "r²SCAN", "program": "dft", "known_error": "In our tests on 74 crystals, none a known magnet or with a U, 83 quadrupole couplings lay typically 10% from the measured ones, but small ones can be far off, and in four salts with nearly degenerate d orbitals Fe's Mössbauer splittings were mostly 1.6 to 3 times too large."}, "notes": ["The gradients are for atoms at rest. Vzz is the tensor's principal value of largest size. A coupling is the size of eQVzz/h, for the isotope's tabulated quadrupole moment Q (Stone, IAEA, INDC(NDS)-0833, 2021). A site's number counts its element's sites in the structure's order.", "The gradients are those of the magnetic state, whose order, uneven filling of the orbitals or slight distortion can give a site a gradient or an asymmetry that the structure's symmetry forbids. Where it makes a site's atoms differ, the largest is given. An NQR line leaves out the hyperfine field of that order, which would split it.", "The remaining notes are on the crystal's structure and ground state.", "r²SCAN can give a metal moments that are too large, or that the real one lacks, and can choose the wrong order."], "caution": "Some of these results are doubtful; see the notes after them.", "structure": {"cell": {"a": 3.277, "b": 5.188, "c": 5.724}, "sites": [["Sc", "1a", 0, 0, 0], ["Sc", "1b", 0, 0.5, 0.3331], ["Sc", "1c", 0.5, 0, 0.509], ["Zr", "1d", 0.5, 0.5, 0.8383]], "relaxed_in": "r²SCAN", "starting_structure": "a calculated one from the Alexandria database"}, "values": {"sites": {"Sc1": {"Vzz_1e21_V_per_m2": -0.82, "asymmetry": 0.76, "Vzz_axis": "along a (towards a neighbouring Sc)", "isotope": "45Sc", "quadrupole_coupling_size_MHz": 4.35, "highest_NQR_line_MHz": 0.875}, "Sc2": {"Vzz_1e21_V_per_m2": 3.04, "asymmetry": 0.54, "Vzz_axis": "along b", "isotope": "45Sc", "quadrupole_coupling_size_MHz": 16.2, "highest_NQR_line_MHz": 3.36}, "Sc3": {"Vzz_1e21_V_per_m2": -0.78, "asymmetry": 0.74, "Vzz_axis": "along c", "isotope": "45Sc", "quadrupole_coupling_size_MHz": 4.14, "highest_NQR_line_MHz": 0.836}, "Zr": {"Vzz_1e21_V_per_m2": 5.32, "asymmetry": 0.66, "isotope": "91Zr", "quadrupole_coupling_size_MHz": 22.6, "highest_NQR_line_MHz": 6.33}}}, "ground_state": {"method": "r²SCAN", "program": "dft", "energy_above_hull_meV_per_atom": 26, "magnetic_order": "antiferromagnetic"}, "notes_on_the_results": {"notes": ["At Zr, a coarser mesh of k-points may change the gradient by up to a quarter, or by 0.04 × 10²¹ V/m² where it is small."]}, "run_times": {"this_property": ["r²SCAN single point with electric field gradients, 2 runs (8 atoms, spin-polarised): 87 s (936 k-points) and 2.1 min (2,016 k-points) on 16 vCPUs (Intel Xeon)."]}}